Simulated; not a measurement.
{"formula": "YSc2In3Se6", "space_group": "C2/m", "property": "phonon spectrum", "method": {"name": "harmonic phonons by finite displacements in r²SCAN+rVV10", "program": "The DFT code for the forces and phonopy 4.13 for the interpolation, with our own scripts for the force constants and sums", "known_error": "In our tests of r²SCAN on insulators without moments, the highest optical frequency at Γ, without any longitudinal shift, was typically 1.3% from the measured one (91 crystals) and the entropy at 298 K 1.2% (62), with nine in ten within about 6 and 4%, but one soft polar mode was 30% too low."}, "notes": ["The force constants are from frozen waves at 6 distinct wavevectors, on a superlattice that is at least 13 Å across.", "The LO–TO splitting is from Born charges and ε∞ found by perturbation theory with r²SCAN.", "The optical frequencies at Γ are without the shift of the longitudinal modes.", "The sums over the modes are given whether or not the crystal survives to each temperature, and leave out anharmonicity and thermal expansion.", "An instability between the calculated wavevectors could be missed, as could a weak one to a uniform strain.", "The Debye temperature is that of a Debye spectrum with the same mean frequency, and can lie far from the usual one, which rests on the sound waves.", "The dispersion's lines are in the reciprocal axes of the conventional cell, and run from Γ up to the wave that doubles the primitive cell. A point with * is interpolated, which is least sure for the lowest branches, and can make a real mode imaginary. At ζ = 0 the longitudinal modes have their shift for that direction.", "Wavevectors q are in the reciprocal axes of the conventional cell. After ≡ comes the shortest equivalent one."], "caution": "The crystal's structure or ground state is in some doubt; see the notes after the results.", "structure": {"cell": {"a": 6.879, "b": 11.895, "c": 7.959, "beta": 106.67}, "sites": [["Y", "2a", 0, 0, 0], ["Sc", "4g", 0, 0.3332, 0], ["In", "2d", 0, 0.5, 0.5], ["In", "4h", 0, 0.1625, 0.5], ["Se", "4i", 0.2799, 0, 0.7994], ["Se", "8j", 0.2414, 0.1733, 0.2053]], "relaxed_in": "r²SCAN+rVV10", "starting_structure": "a calculated one from the Alexandria database"}, "values": {"has_imaginary_modes": false, "highest_frequency_cm-1": 277, "optical_frequencies_at_gamma_cm-1": [22, 23, 46, 47, 58, 59, 59, 60, 64, 85, 102, 114, 118, 123, 123, 123, 127, 127, 128, 136, 141, 158, 161, 162, 167, 169, 172, 172, 201, 204, 214, 218, 254], "highest_longitudinal_frequency_at_gamma_cm-1": 277, "frequencies_at_zone_boundary_cm-1": {"q = (0, 0, 1/2)": [22, 23, 37, 37, 41, 42, 58, 59, 59, 59, 73, 84, 94, 102, 113, 119, 119, 121, 123, 126, 127, 128, 137, 140, 158, 161, 162, 170, 173, 173, 175, 202, 203, 214, 218, 276], "q = (1/2, 1/2, 1/2)": [26, 37, 40, 43, 43, 45, 47, 50, 55, 75, 79, 80, 81, 90, 92, 100, 102, 125, 126, 128, 129, 132, 139, 146, 158, 158, 163, 169, 169, 171, 181, 203, 218, 228, 231, 236], "q = (1, 0, 0) ≡ (0, 1, 0)": [26, 32, 36, 43, 43, 44, 54, 59, 61, 69, 74, 78, 86, 89, 92, 106, 106, 125, 126, 128, 129, 131, 141, 142, 153, 159, 163, 165, 168, 174, 181, 198, 222, 225, 231, 243], "q = (1, 0, 1/2) ≡ (0, 1, 1/2)": [33, 38, 41, 42, 43, 45, 46, 48, 64, 75, 77, 82, 83, 92, 96, 98, 102, 111, 120, 121, 133, 133, 136, 146, 157, 161, 165, 165, 167, 177, 181, 203, 218, 226, 236, 249], "q = (1/2, 1/2, 0)": [33, 34, 37, 42, 44, 47, 56, 56, 64, 74, 76, 77, 84, 93, 95, 102, 106, 112, 119, 125, 130, 133, 136, 144, 156, 156, 164, 167, 171, 172, 182, 201, 221, 225, 240, 249]}, "dispersion_cm-1": {"(ζ, 0, 0)": {"ζ = 0": [0, 0, 0, 22, 23, 46, 53, 59, 59, 59, 60, 71, 86, 102, 114, 119, 123, 123, 125, 127, 127, 128, 136, 141, 158, 161, 163, 167, 169, 172, 193, 204, 214, 218, 236, 263], "ζ = 1/2*": [30, 34, 41, 43, 44, 46, 52, 54, 60, 72, 79, 87, 87, 89, 91, 98, 112, 116, 120, 122, 126, 134, 141, 142, 153, 161, 166, 167, 170, 173, 180, 193, 209, 237, 246, 249], "ζ = 1": [26, 32, 36, 43, 43, 44, 54, 59, 61, 69, 74, 78, 86, 89, 92, 106, 106, 125, 126, 128, 129, 131, 141, 142, 153, 159, 163, 165, 168, 174, 181, 198, 222, 225, 231, 243]}, "(0, ζ, 0)": {"ζ = 0": [0, 0, 0, 22, 23, 47, 57, 58, 59, 60, 61, 64, 85, 102, 115, 118, 123, 123, 123, 127, 128, 129, 136, 141, 158, 161, 162, 167, 172, 172, 191, 201, 214, 218, 251, 254], "ζ = 1/2*": [19, 22, 31, 34, 46, 50, 53, 54, 58, 60, 68, 72, 81, 96, 103, 106, 117, 119, 124, 127, 129, 133, 140, 142, 159, 164, 164, 166, 173, 177, 179, 197, 219, 222, 241, 248], "ζ = 1": [26, 32, 36, 43, 43, 44, 54, 59, 61, 69, 74, 78, 86, 89, 92, 106, 106, 125, 126, 128, 129, 131, 141, 142, 153, 159, 163, 165, 168, 174, 181, 198, 222, 225, 231, 243]}, "(0, 0, ζ)": {"ζ = 0": [0, 0, 0, 22, 23, 46, 47, 58, 59, 59, 60, 84, 102, 114, 117, 123, 123, 123, 127, 127, 128, 128, 136, 141, 158, 161, 163, 167, 169, 172, 172, 201, 204, 214, 218, 277], "ζ = 1/4*": [22, 23, 23, 24, 43, 45, 45, 59, 59, 59, 59, 84, 102, 114, 115, 118, 120, 121, 124, 125, 127, 128, 138, 140, 159, 161, 162, 169, 170, 173, 174, 201, 204, 214, 218, 277], "ζ = 1/2": [22, 23, 37, 37, 41, 42, 58, 59, 59, 59, 73, 84, 94, 102, 113, 119, 119, 121, 123, 126, 127, 128, 137, 140, 158, 161, 162, 170, 173, 173, 175, 202, 203, 214, 218, 276]}}, "density_of_states": {"bin_width_cm-1": 20, "percent_of_modes": [0, 9, 15, 7, 10, 7, 14, 7, 14, 4, 4, 5, 3, 0]}, "mean_frequency_cm-1": 120, "mean_frequency_by_element_cm-1": {"Y": 143, "Sc": 191, "In": 51, "Se": 126}, "debye_temperature_of_the_mean_frequency_K": 229, "widest_gap_cm-1": 0, "zero_point_energy_meV_per_atom": 22.2, "vibrational_free_energy_meV_per_atom": {"50 K": 21, "100 K": 14, "200 K": -14, "298 K": -54, "600 K": -219, "1000 K": -498}, "vibrational_entropy_J_per_K_mol_atoms": {"50 K": 8.1, "100 K": 18.9, "200 K": 33.8, "298 K": 43.2, "600 K": 60.4, "1000 K": 73.0}, "isochoric_heat_capacity_J_per_K_mol_atoms": {"50 K": 11.6, "100 K": 19.1, "200 K": 23.1, "298 K": 24.1, "600 K": 24.7, "1000 K": 24.9}, "isochoric_specific_heat_at_298_K_J_per_g_K": 0.29, "mean_on_site_force_constant_N_per_m": {"Y": 124, "Sc": 104, "In": 21, "Se": 82}, "rms_displacement_along_one_axis_at_298_K_Å": {"Y": 0.103, "Sc": 0.102, "In": 0.194, "Se": 0.105}, "rms_displacement_along_one_axis_at_0_K_Å": {"Y": 0.041, "Sc": 0.049, "In": 0.058, "Se": 0.045}, "rms_displacement_by_axis_at_298_K_Å": {"Y": {"a": 0.093, "b": 0.096, "c": 0.116}, "Sc": {"a": 0.096, "b": 0.097, "c": 0.112}, "In": {"a": 0.162, "b": 0.163, "c": 0.24}, "Se": {"a": 0.1, "b": 0.101, "c": 0.112}}}, "ground_state": {"method": "r²SCAN+rVV10", "program": "dft", "energy_above_hull_meV_per_atom": 40, "magnetic_order": "none"}, "notes_on_the_results": {"notes": ["The zone's boundary is listed only where a wave doubles the cell. The softest mode there has 100% of its kinetic energy on In, and moves the atoms mostly along c. In moves furthest.", "The spectrum has no gap wider than 6 cm⁻¹.", "The remaining notes are on the crystal's structure and ground state.", "In r²SCAN+rVV10, a gap as narrow as this crystal's is often half the real one, or less."]}, "run_times": {"this_property": ["r²SCAN+rVV10 single point, 99 runs: from 14 s (12 atoms, 192 k-points) to 89 s (24 atoms, 96 k-points) on 16 vCPUs, summing to 78 min.", "r²SCAN DFPT permittivity and Born charges with their ground state (12 atoms, 84 k-points, 525-point k-mesh for the density and further k-points of its own for the field's response): 4.2 min on 16 vCPUs (AMD EPYC).", "phonopy, phonon spectrum and thermal properties from given force constants (12 atoms): 2 s on 4 vCPUs (AMD EPYC).", "phonopy, phonon density of states from given force constants (12 atoms): 2 s on 4 vCPUs (AMD EPYC).", "phonopy, phonon dispersion from given force constants (12 atoms): 1 s on 4 vCPUs (AMD EPYC).", "Together these used 22 vCPU-hours."]}}